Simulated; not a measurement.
{"formula": "Zr3VTe8", "space_group": "C2/m", "property": "magnetocrystalline anisotropy and orbital moments", "method": {"name": "r²SCAN with spin–orbit coupling, in the projected form, by second variation, summed by tetrahedra", "program": "dft", "known_error": "On 20 ferromagnetic metals in our tests, given their measured structures and orders, it had the measured easy direction for 16 and the anisotropy constant within a factor of two for 10, but another order can reverse its sign. r²SCAN has no unique form for spins that can tilt. On 60 random magnets with small cells, in the DFT code but with smearing, older PAW data and coarser k-meshes, the spin–orbit part in its multicollinear form, which we trust less, differed from the projected form's by a median of 21%, and had the other sign for 6. In the projected form, second variation came within 10% of self-consistent runs for 56 of the 58 of those that had both."}, "notes": ["The anisotropy is for 0 K, and includes the dipolar energy. We haven't tested the orbital moments against measurements.", "An element's sites are numbered as they come in the structure.", "The remaining notes are on the crystal's structure and ground state.", "r²SCAN+rVV10 can give a metal moments that are too large, or that the real one lacks, and can choose the wrong order."], "caution": "Some of these results are doubtful; see the notes after them.", "structure": {"cell": {"a": 13.495, "b": 7.793, "c": 8.349, "beta": 122.78}, "sites": [["Zr", "2a", 0, 0, 0], ["Zr", "4e", 0.25, 0.25, 0], ["V", "2b", 0, 0.5, 0], ["Te", "4i", 0.2536, 0, 0.2595], ["Te", "4i", 0.2549, 0, 0.7492], ["Te", "8j", 0.0034, 0.2586, 0.2506]], "relaxed_in": "r²SCAN+rVV10", "starting_structure": "a calculated one from the Alexandria database"}, "values": {"anisotropy_constant_MJ_per_m3": 0.0028, "anisotropy_energy_meV_per_magnetic_atom": 0.0063, "hard_axis": "[103]", "direction_is_clear_of_the_k_point_error": false, "spin_magnetisation_T": 0.05, "orbital_moments_μB": {"spins along b": {"Zr1": -0.006, "Zr2": 0.002, "V": -0.026, "Te1": 0.003, "Te2": 0.01, "Te3": 0.01}, "spins along a": {"Zr1": 0.005, "Zr2": -0.003, "V": -0.027, "Te1": 0.003, "Te2": 0.01, "Te3": 0.009}}}, "ground_state": {"method": "r²SCAN+rVV10", "program": "dft", "energy_above_hull_meV_per_atom": 63, "magnetic_order": "ferromagnetic", "kind_of_order_is_decided_in_this_method": false}, "notes_on_the_results": {"notes": ["Spin–orbit coupling is added to the collinear state by second variation. In r²SCAN the spin moments within atomic spheres are V 1.81, Te2 −0.05, Te3 −0.05 μB.", "The easiest direction comes out as b. Spins along a cost 0.006 meV per magnetic atom more, and along [103], the hardest, 0.552. The barrier between the first two is K = 0.003 MJ/m³, to within about 0.042 from the k-points and how they are summed. K is too near its error, so which direction is easier isn't settled.", "In meV per magnetic atom, the energy along a less that along b is made of +0.007 from spin–orbit coupling in second variation with smearing, −0.001 from removing the smearing and +0.000 from the dipolar fields between the atoms (without a sample's shape). Half the change in each element's spin–orbit energy is Zr +0.000, V +0.000, Te +0.005. That splits what two elements cause together equally between them, and would add up to the first part if second order were exact. Here the shares add up to +0.005, which is far from it, so they are at best a rough guide to which element causes the anisotropy.", "Orbital moments are means over a site's atoms, projected on orthogonalised (Löwdin) atomic orbitals, in second variation, and positive where parallel to the atom's spin.", "The anisotropy field 2|K|/M would be 0.133 T and the hardness 1.13, but no field, magnetic hardness or energy product is given as a value, since K's sign isn't settled.", "The dipolar part is summed over the spin density of the run without spin–orbit coupling. It leaves out each atom's field on itself, taking an atom to be all the points that lie nearest to it.", "In its projected form, r²SCAN sees the spin density only along the direction that is being tested, so a tilt of the spins away from that direction has no exchange field.", "By the DFT code's own check, second variation's spin–orbit part may be off even in sign, through terms of higher order in the coupling or too coarse a k-mesh.", "The finest k-mesh has 3,375 points. The directions' energies are summed on it by tetrahedra, which have no smearing but converge more slowly with the k-mesh. The density, the spin and orbital moments and the elements' shares have a Gaussian smearing of 0.1 eV. The PAW data and the cutoff, of 429 eV, are the defaults of the DFT code.", "The remaining notes are on the crystal's structure and ground state.", "The crystal's structure is within 0.1 Å of space group R-3m.", "The magnetic order is undecided, since the lowest states are too close to rank with confidence."]}, "run_times": {"this_property": ["r²SCAN single point (12 atoms, 5×5×5 k-mesh, spin-polarised): 52 s on 8 vCPUs (Intel Xeon).", "NumPy and SciPy, dipolar sum over the spin density: 8 s on 8 vCPUs (Intel Xeon).", "r²SCAN single point with force-theorem magnetic anisotropy, continued from the converged state, 2 runs (12 atoms, 5×5×5 k-mesh, spin-polarised): 4.3 min (10×10×10 k-mesh for the non-self-consistent bands) and 10 min (15×15×15 k-mesh for the non-self-consistent bands) on 8 vCPUs (Intel Xeon).", "Together these used 2.1 vCPU-hours."]}}